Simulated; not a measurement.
{"formula": "ZrTi4N", "space_group": "C2/c", "property": "relaxed structure and formation energy", "method": {"name": "r²SCAN", "program": "dft", "known_error": "On alloys and other crystals with few anions or none in our tests, it missed measured formation enthalpies by 0.05 eV per atom and volumes by 1.5% on average. Its competing phases and elements may have used one too. Put on one zero, their energies agreed within 0.13 meV per atom in nine of ten, but about one magnetic run in fifty ended in another state."}, "notes": ["A learned potential took the relaxation's first steps, and DFT finished it. No distortion of lower symmetry was looked for, except any that an order of spins or orbitals brings, so the crystal may be unstable against one.", "The hull is built from a list of measured and predicted phases of these elements, in the same method. Most of those were relaxed by a learned potential and then loosely by DFT, which in a few left the potential's cell as it was.", "In our tests the cohesive energies of 22 transition metals missed by 0.4 eV per atom on average, and a compound carries its elements' errors in proportion.", "The states at the Fermi level are averaged over about 0.1 eV.", "A label such as Ti1 counts that element's sites, in the structure's order.", "The formation energy is relative to ω-Zr (lower in r²SCAN than its usual form), ω-Ti (lower in r²SCAN than its usual form) and N₂ molecules.", "Our list of phases has no other structure of this formula, so none was compared."], "values": {"formation_energy_eV_per_atom": -0.684, "energy_above_hull_meV_per_atom": 54, "cohesive_energy_eV_per_atom": 5.55, "band_gap_eV": 0.0, "states_at_fermi_level_per_eV_per_atom": 0.6, "unenhanced_sommerfeld_coefficient_mJ_per_K2_per_mol_of_atoms": 1.41, "density_g_per_cm3": 5.14, "volume_Å3_per_atom": 15.99, "magnetic_order": "none", "dimensions_of_bonding": 3, "is_polar": false, "nearest_neighbours_Å": {"Ti–N": 2.06, "Zr–Ti": 2.95}, "neighbours": {"Zr": "10 Ti at 2.95 to 3.15 Å and 2 Zr at 3.04 Å [anticuboctahedron]", "Ti1": "1 N at 2.08 Å, 9 Ti at 2.84 to 3.16 Å and 3 Zr (1 at 2.95, 1 at 2.99 and 1 at 3.09 Å)", "Ti2": "2 N at 2.06 and 2.07 Å (138° apart), 10 Ti at 2.84 to 3.15 Å and 2 Zr at 3.11 and 3.15 Å", "N": "6 Ti (2 at 2.06, 2 at 2.07 and 2 at 2.08 Å) [NTi₆ octahedron, angles 86 to 94°]"}, "lowest_mixture_of_other_formulas": [{"formula": "ZrTi2N", "space_group": "Cmmm", "share_of_atoms": 0.667, "formation_energy_eV_per_atom": -1.107, "structure_is_from": "Alexandria"}, {"formula": "Ti", "share_of_atoms": 0.333}], "energy_above_that_mixture_meV_per_atom": 54}, "structure": {"cell": {"a": 13.365, "b": 5.224, "c": 5.7, "beta": 105.36}, "sites": [["Zr", "4e", 0, 0.1026, 0.25], ["Ti", "8f", 0.1036, 0.4129, 0.9403], ["Ti", "8f", 0.2098, 0.0725, 0.6631], ["N", "4c", 0.25, 0.25, 0]], "relaxed_in": "r²SCAN", "before_relaxation": {"source": "a calculated one from the Alexandria database", "space_group": "C2/c", "cell": {"a": 13.375, "b": 5.249, "c": 5.71, "beta": 105.56}, "sites": [["Zr", "4e", 0, 0.1039, 0.25], ["Ti", "8f", 0.1024, 0.41, 0.9411], ["Ti", "8f", 0.2099, 0.0742, 0.6612], ["N", "4c", 0.25, 0.25, 0]]}}, "notes_on_the_results": {"notes": ["The relaxed crystal is itself among the listed phases, one from Alexandria.", "No lower state came from starting with parallel or opposed spins."]}, "run_times": {"relaxation_and_ground_state": ["The learned potential PET-MAD, first guess at the structure, which DFT may not use (12 atoms): 10 s on 4 vCPUs (Intel Xeon).", "r²SCAN single point, 3 runs (12 atoms): from 13 s (192 k-points, light settings) to 22 s (48 k-points, spin-polarised) on 4 vCPUs (AMD EPYC), summing to 49 s.", "r²SCAN single point, 9 runs: from 11 s (12 atoms, 200 k-points, spin-polarised, light settings) to 44 s (24 atoms, 96 k-points, spin-polarised, light settings) on 16 vCPUs, summing to 2.9 min.", "r²SCAN relaxation (12 atoms, 243 k-points, 7 steps): 14 s on 16 vCPUs (AMD EPYC).", "r²SCAN single point with band energies (12 atoms, 240 k-points, bands at 346 k-points): 2.1 min on 16 vCPUs (Intel Xeon).", "Together these used 88 vCPU-minutes."]}}